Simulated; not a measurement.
{"formula": "Ru2Rh3Pt3", "space_group": "Immm", "property": "relaxed structure and formation energy", "method": {"name": "r²SCAN", "program": "dft", "known_error": "On alloys and other crystals with few anions or none in our tests, it missed measured formation enthalpies by 0.05 eV per atom and volumes by 1.5% on average. Its competing phases and elements may have used any of our builds. Put on one zero, their energies agreed within 0.13 meV per atom in nine of ten, but about one magnetic run in fifty ended in another state."}, "notes": ["A learned potential took the relaxation's first steps, and DFT finished it. No distortion of lower symmetry was looked for, except any that an order of spins or orbitals brings, so the crystal may be unstable against one.", "The values with spin–orbit coupling rest on a further run, with no atom moved. All the others leave it out.", "The hull is built from a list of measured and predicted phases of these elements, in the same method. Most of those were relaxed by a learned potential and then loosely by DFT, which in a few left the potential's cell as it was.", "In our tests the cohesive energies of 22 transition metals missed by 0.4 eV per atom on average, and a compound carries its elements' errors in proportion.", "The states at the Fermi level are averaged over about 0.1 eV.", "A label such as Rh1 counts that element's sites, in the structure's order.", "The formation energy is relative to hcp Ru, fcc Rh and fcc Pt.", "Our list of phases has no other structure of this formula, so none was compared."], "structure": {"cell": {"a": 3.829, "b": 3.83, "c": 15.519}, "sites": [["Ru", "4i", 0, 0, 0.2506], ["Rh", "2a", 0, 0, 0], ["Rh", "4j", 0.5, 0, 0.3696], ["Pt", "2c", 0.5, 0.5, 0], ["Pt", "4j", 0.5, 0, 0.1283]], "relaxed_in": "r²SCAN", "before_relaxation": {"source": "a calculated one from the Alexandria database", "space_group": "Immm", "cell": {"a": 3.867, "b": 3.867, "c": 15.646}, "sites": [["Ru", "4i", 0, 0, 0.2505], ["Rh", "2a", 0, 0, 0], ["Rh", "4j", 0.5, 0, 0.3698], ["Pt", "2c", 0.5, 0.5, 0], ["Pt", "4j", 0.5, 0, 0.1284]]}}, "values": {"formation_energy_eV_per_atom": -0.033, "energy_above_hull_meV_per_atom": 9, "cohesive_energy_eV_per_atom": 5.78, "band_gap_eV": 0.0, "states_at_fermi_level_per_eV_per_atom": 0.99, "unenhanced_sommerfeld_coefficient_mJ_per_K2_per_mol_of_atoms": 2.32, "density_g_per_cm3": 16.0, "volume_Å3_per_atom": 14.22, "magnetic_order": "none", "formation_energy_with_spin_orbit_eV_per_atom": -0.036, "band_gap_with_spin_orbit_eV": 0.0, "states_at_fermi_level_with_spin_orbit_per_eV_per_atom": 0.98, "dimensions_of_bonding": 3, "is_polar": false, "nearest_neighbours_Å": {"Ru–Rh": 2.66, "Ru–Pt": 2.68, "Rh–Pt": 2.71}, "neighbours": {"Ru": "4 Rh (2 at 2.66 and 2 at 2.67 Å), 4 Pt (2 at 2.68 and 2 at 2.70 Å) and 4 Ru at 2.71 Å [cuboctahedron]", "Rh1": "8 Pt (4 at 2.71 and 4 at 2.76 Å) and 4 Rh at 2.79 Å [cuboctahedron]", "Rh2": "4 Ru (2 at 2.66 and 2 at 2.67 Å), 6 Pt (4 at 2.71 and 2 at 2.79 Å) and 2 Rh at 2.79 Å [cuboctahedron]", "Pt1": "8 Rh (4 at 2.71 and 4 at 2.79 Å) and 4 Pt at 2.76 Å [cuboctahedron]", "Pt2": "4 Ru (2 at 2.68 and 2 at 2.70 Å), 6 Rh (4 at 2.71 and 2 at 2.76 Å) and 2 Pt at 2.76 Å [cuboctahedron]"}, "lowest_mixture_of_other_formulas": [{"formula": "Ru3Rh5Pt4", "space_group": "Pmm2", "share_of_atoms": 0.857, "formation_energy_eV_per_atom": -0.043, "structure_is_from": "our own calculations"}, {"formula": "RhPt3", "space_group": "I4/mmm", "share_of_atoms": 0.071, "formation_energy_eV_per_atom": -0.025, "structure_is_from": "the Materials Project"}, {"formula": "RuPt", "space_group": "P4/nmm", "share_of_atoms": 0.071, "formation_energy_eV_per_atom": -0.037, "structure_is_from": "Alexandria"}], "energy_above_that_mixture_meV_per_atom": 9}, "notes_on_the_results": {"notes": ["No lower state came from starting with parallel or opposed spins."]}, "run_times": {"relaxation_and_ground_state": ["The learned potential PET-MAD, first guess at the structure, which DFT may not use (8 atoms): 13 s on 4 vCPUs (AMD EPYC).", "r²SCAN single point, 19 runs (8 atoms): from 8 s (320 k-points, light settings) to 28 s (320 k-points, spin-polarised, light settings) on 4 vCPUs (AMD EPYC), summing to 5.8 min.", "r²SCAN single point, 4 runs (16 atoms, spin-polarised, light settings): from 14 s (160 k-points) to 18 s (200 k-points) on 16 vCPUs (AMD EPYC), summing to 68 s.", "r²SCAN relaxation, 2 runs (8 atoms): 9 s (320 k-points, 5 steps) and 14 s (800 k-points, 4 steps) on 16 vCPUs (AMD EPYC).", "r²SCAN single point with band energies (8 atoms, 384 k-points, bands at 296 k-points): 11 s on 16 vCPUs (AMD EPYC).", "r²SCAN single point with density of states (8 atoms, 243 k-points, 1,944-point k-mesh for the density of states): 13 s on 16 vCPUs (AMD EPYC).", "r²SCAN+SOC single point with density of states (8 atoms, 243 k-points, 1,944-point k-mesh for the density of states): 43 s on 16 vCPUs (AMD EPYC).", "Together these used 66 vCPU-minutes."]}}